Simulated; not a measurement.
{"formula": "YPSe2S2", "space_group": "P-1", "property": "Bader charges", "method": {"name": "r²SCAN+rVV10, with Bader's analysis of the density", "program": "our DFT code", "known_error": "In our tests on over 100 crystals, our DFT code's and VASP's mean charges of an element differed by 0.01 e in the median, and by about 0.3 e at most, in perchlorates, where our DFT code's match a calculation with all the electrons."}, "notes": ["A Bader charge is not an oxidation state: in a salt it's usually smaller, and in an alloy it also counts how the atoms share the space.", "Our own script averages the atoms' charges, and gives any maximum of the density on a bond between two like atoms of a non-metal or metalloid to those atoms.", "The remaining notes are on the crystal's structure and ground state.", "The gap in r²SCAN+rVV10 is typically 20 to 30% too narrow, by our tests."], "caution": "The crystal's structure or ground state is in some doubt; see the notes after the results.", "structure": {"cell": {"a": 6.524, "b": 6.733, "c": 6.853, "alpha": 94, "beta": 87.14, "gamma": 95.16}, "sites": [["Y", "2i", 0.2068, 0.2936, 0.0664], ["P", "2i", 0.3038, 0.7373, 0.7951], ["Se", "2i", 0.1081, -0.0202, 0.7451], ["Se", "2i", 0.3777, 0.736, 0.1093], ["S", "2i", 0.1017, 0.4874, 0.7414], ["S", "2i", 0.4393, 0.2526, 0.3778]], "relaxed_in": "r²SCAN+rVV10", "starting_structure": "a calculated one from the Open Quantum Materials Database"}, "values": {"mean_charges_e": {"Y": 2.0, "P": 1.09, "Se": -0.65, "S": -0.9}, "mean_basin_volumes_Å3": {"Y": 15.1, "P": 12.0, "Se": 32.0, "S": 29.2}}, "ground_state": {"method": "r²SCAN+rVV10", "program": "our DFT code", "energy_above_hull_meV_per_atom": 5, "magnetic_order": "none"}, "notes_on_the_results": {"notes": ["The remaining notes are on the crystal's structure and ground state.", "The crystal's relaxation moved far from the starting structure."]}, "run_times": {"this_property": ["Our DFT code, r²SCAN+rVV10 single point with Bader charges (12 atoms, 144 k-points): 16 s on 16 vCPUs (AMD EPYC)."]}}